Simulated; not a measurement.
{"formula": "Cu2ZrGe", "space_group": "Cmcm", "property": "Bader charges", "method": {"name": "r²SCAN, with Bader's analysis of the density", "program": "our DFT code", "known_error": "In our tests on over 100 crystals, our DFT code's and VASP's mean charges of an element differed by 0.01 e in the median, and by about 0.3 e at most, in perchlorates, where our DFT code's match a calculation with all the electrons."}, "notes": ["A Bader charge is not an oxidation state: in a salt it's usually smaller, and in an alloy it also counts how the atoms share the space.", "Our own script averages the atoms' charges, and gives any maximum of the density on a bond between two like atoms of a non-metal or metalloid to those atoms.", "Electrons between the atoms, as in an electride, count as an atom's unless the density has a maximum there."], "structure": {"cell": {"a": 3.997, "b": 9.572, "c": 6.314}, "sites": [["Cu", "8f", 0, 0.1229, 0.0547], ["Zr", "4c", 0, 0.4161, 0.25], ["Ge", "4c", 0, 0.705, 0.25]], "relaxed_in": "r²SCAN", "starting_structure": "a calculated one from the Alexandria database"}, "values": {"mean_charges_e": {"Cu": -0.42, "Zr": 1.6, "Ge": -0.76}, "mean_basin_volumes_Å3": {"Cu": 14.2, "Zr": 14.3, "Ge": 17.8}}, "ground_state": {"method": "r²SCAN", "program": "our DFT code", "energy_above_hull_meV_per_atom": 98, "magnetic_order": "none"}, "run_times": {"this_property": ["Our DFT code, r²SCAN single point with Bader charges (8 atoms, 800 k-points): 72 s on 4 vCPUs (Intel Xeon)."]}}